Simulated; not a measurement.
{"formula": "Mg2SiO4", "space_group": "Cmc2_1", "property": "point defect", "of": {"defect": "Al on Si's site"}, "method": {"name": "HSE06 supercell at one k-point, with the atoms held where r²SCAN left them after a search in PBEsol, and corrected for its size", "program": "VASP 6.6.1, with our DFT code for the band gap and the permittivities, and pydefect 0.10.1 for the correction", "known_error": "Only two deep acceptors' levels were checked, which were 0.06 and 0.13 eV deeper than measured; it binds localised holes less deeply than our study in r²SCAN, by up to 2 eV in the widest gaps."}, "notes": ["Charges from +1 to −1 were calculated, in a supercell of 112 atoms whose images lie 10.9 Å apart. There, at one mean-value k-point, away from Γ, VASP relaxed nine defect structures with PBEsol, and then, with r²SCAN, the best at each charge that the defect held. A relaxation stops, often at its first step in the second functional, once it is predicted to gain under 4 meV more in the first or 8 meV in the second, and that gain is counted. One that runs out of steps may have up to 50 meV left. The size correction (after Kumagai and Oba) uses a static permittivity of 10.6 to 18.4 by axis.", "Only the nearest neighbours are listed, so longer bonds may be left out.", "The remaining notes are on the crystal's structure and ground state.", "The gap in r²SCAN is typically 20 to 30% too narrow, by our tests."], "caution": "Some of these results are doubtful; see the notes after them.", "values": {"host_band_gap_eV": 6.74, "stable_charges": [0, -1], "further_charges_may_be_stable": true, "transition_levels": [{"charges": "0/-1", "above_valence_band_eV": 0.63, "below_conduction_band_eV": 6.11}]}, "structure": {"cell": {"a": 2.765, "b": 9.376, "c": 9.366}, "sites": [["Mg", "4a", 0, 0.1091, 0], ["Mg", "4a", 0, 0.3613, 0.169], ["Si", "4a", 0, 0.373, 0.8143], ["O", "4a", 0, 0.0061, 0.253], ["O", "4a", 0, 0.2477, 0.361], ["O", "4a", 0, 0.2946, 0.642], ["O", "4a", 0, 0.4548, 0.9776]], "relaxed_in": "r²SCAN", "starting_structure": "a calculated one from the Materials Project"}, "ground_state": {"method": "r²SCAN", "program": "our DFT code", "energy_above_hull_meV_per_atom": 208, "magnetic_order": "none"}, "notes_on_the_results": {"notes": ["VASP then ran HSE06 on two of the defect's structures and on the perfect cell, with the atoms held. Those are the states that were stable in r²SCAN or might become so, and the hybrid hasn't tested any other charge. The valence-band top is the perfect cell's highest level, moved by r²SCAN's step from its k-point to the true top, and the gap of 6.7 eV is HSE06's by our DFT code.", "As the Fermi level rises through the gap, the defect's charge goes from 0 to −1. (0/−1) lies 0.63 eV above the valence-band top and 6.11 eV below the conduction-band bottom. No positive state was found to be stable in the gap (but no starting structure put a second hole into the first one's distortion).", "Counting from the valence-band top, the study from r²SCAN's energies, in the same gap, has (0/−1) at 1.53 eV. That study's energy at a charge of 0 isn't plain r²SCAN's, whose self-interaction tends to spread a carrier. The trapped hole's energy is taken from its orbital, as calculated in the same structure without that carrier.", "At a charge of −1, it has 6 O at 1.80 to 1.97 Å, where Si had 6 O at 1.71 to 1.88 Å. At a charge of 0, with one unpaired electron and 69% of the atoms' spin on one O, it has 6 O at 1.81 to 1.93 Å, where Si had 6 O at 1.71 to 1.88 Å.", "With self-interaction taken out, the study in r²SCAN traps a hole 1.53 eV from the valence-band top, at a charge of 0. Methods can differ by half an eV or more on such a carrier, even on one structure.", "HSE06 often makes so wide a gap too narrow, by a few tenths of an eV or, in the widest, by over 2 eV, so levels may lie further from one edge or both than is given, and one just inside the true gap may be missed.", "The remaining notes are on the crystal's structure and ground state.", "The crystal lies 208 meV per atom above another structure of this formula, a measured one (COD 9014297) in space group Pnma."]}, "run_times": {"this_property": ["Our DFT code, r²SCAN single point (14 atoms, 80 k-points): 11 s on 4 vCPUs (AMD EPYC).", "Our DFT code, HSE06 single point with band energies (14 atoms, 40 k-points, bands at 1 k-point): 22 s on 16 vCPUs (AMD EPYC).", "Our DFT code, r²SCAN single point with band energies (14 atoms, 225 k-points, bands at 4 k-points): 17 s on 4 vCPUs (AMD EPYC).", "Our DFT code, r²SCAN DFPT Γ-point phonons, permittivity and Born charges with their ground state (14 atoms, 80 k-points, further k-points of its own for the field's response): 29 s on 16 vCPUs (AMD EPYC).", "pydefect, finite-size charge corrections, 15 runs: 1 to 3 s each on 4 vCPUs (AMD EPYC), summing to 36 s.", "Its runs, timed or not, include those on the perfect crystal, and the semilocal search for the defect's structures."]}}